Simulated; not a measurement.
{"formula": "TiPtGe", "space_group": "F-43m", "property": "point defect", "of": {"defect": "As on Ge's site"}, "method": {"name": "DD-RSH-CAM supercell at one k-point, with the atoms held where r²SCAN left them after a search in PBEsol, and corrected for its size", "program": "VASP 6.6.1, with our DFT code for the band gap and the permittivities, and pydefect 0.10.1 for the correction", "known_error": "Seventeen donors' levels were 0.19 eV from measured ones on average, but the six deeper than 0.1 eV were 0.4 off and the worst 1.7."}, "notes": ["Charges from +1 to −1 were calculated, in a supercell of 48 atoms whose images lie 10.3 Å apart. There, at one mean-value k-point, away from Γ, VASP relaxed eight defect structures with PBEsol, and then, with r²SCAN, the best at each charge that the defect held. A relaxation stops, often at its first step in the second functional, once it is predicted to gain under 4 meV more in the first or 8 meV in the second, and that gain is counted. One that runs out of steps may have up to 50 meV left. The size correction (after Kumagai and Oba) uses a static permittivity of 22.", "Only the nearest neighbours are listed, so longer bonds may be left out.", "A shallow level's depth isn't the hybrid's own, since the model takes its mass and permittivity from the study in r²SCAN.", "The remaining notes are on the crystal's structure and ground state.", "In an intermetallic compound, boride, carbide or silicide of a transition metal, the gap in r²SCAN can be too wide as well as too narrow.", "With spin–orbit coupling a gap in r²SCAN is usually too narrow, so it needn't be nearer the real one than the gap without."], "caution": "Some of these results are doubtful; see the notes after them.", "structure": {"cell": {"a": 5.948}, "sites": [["Ti", "4a", 0, 0, 0], ["Pt", "4c", 0.25, 0.25, 0.25], ["Ge", "4b", 0.5, 0.5, 0.5]], "relaxed_in": "r²SCAN", "starting_structure": "a calculated one from the Materials Project"}, "values": {"host_band_gap_eV": 1.39, "stable_charges": [1, 0], "further_charges_may_be_stable": true, "transition_levels": [{"charges": "+1/0", "above_valence_band_eV": 1.38, "below_conduction_band_eV": 0.02, "kind": "shallow donor"}]}, "ground_state": {"method": "r²SCAN", "program": "our DFT code", "energy_above_hull_meV_per_atom": 0, "magnetic_order": "none"}, "notes_on_the_results": {"notes": ["VASP then ran DD-RSH-CAM on two of the defect's structures and on the perfect cell, with the atoms held. Those are the states that were stable in r²SCAN or might become so, and the hybrid hasn't tested any other charge. The valence-band top is the perfect cell's highest level, moved by r²SCAN's step from its k-point to the true top, and the gap of 1.4 eV is DD-RSH-CAM's by our DFT code. These values leave out spin–orbit coupling, which narrows the ground state's gap by 0.13 eV. DD-RSH-CAM's share of exact exchange falls from 100% at short range to 6% at long range, which is the inverse of the crystal's electronic permittivity, and is half way between at 0.3 Å. Where a band edge is made of d levels whose shell isn't full, DD-RSH-CAM's gap can be far too wide: by 1 to 3 eV in the monoxides from MnO to NiO (Liu et al., 2020, J. Phys.: Condens. Matter 32, 015502). In our tests it is 0.7 eV too wide in TiO₂, whose shell is empty, and in LiCoO₂, whose cobalt has no moment, it is 6.5 eV where HSE06 gives 4.2.", "As the Fermi level rises through the gap, the defect's charge goes from +1 to 0. (+1/0) is shallow: no deeper state of its electron was found, and a hydrogen-like model with a calculated band mass of 0.59 free-electron masses binds it by roughly 0.016 eV. No negative state was found to be stable in the gap.", "Counting from the valence-band top, the study from r²SCAN's energies, in HSE06's gap of 1.6 eV, has (+1/0) shallow, about 0.016 eV from the conduction-band bottom by a hydrogen-like model.", "At a charge of +1, it has 4 Pt at 2.57 Å and 6 Ti at 2.99 Å, where Ge had 4 Pt at 2.58 Å and 6 Ti at 2.97 Å.", "In DD-RSH-CAM some of the charge is in a band at a charge of 0, so that state is left out.", "This method can miss carriers that trap themselves on low-spin Co in its oxides, so it may miss one on Pt here, and a shallow level may in truth be deep. At a charge of −1 the extra electrons spread widely from each of the search's usual starting structures that settled in PBEsol, whose conduction band lies too low. So four distorted starting structures were relaxed again at a k-point where that band lies 0.35 eV higher. None gave a settled structure with those electrons localised in the gap. A DX centre isn't ruled out.", "These further numbers aren't settled. A state at a charge of 0 isn't counted, since some of the charge is in a band. If it is counted, then by DD-RSH-CAM's own states, at +1 and 0, (+1/0) lies 0.07 eV below the conduction-band bottom. The energy of so spread an electron depends on the cell. At its one k-point, the perfect crystal's lowest empty level lies 0.16 eV above the conduction-band bottom, and the electron gains up to 0.12 eV by exchange with itself."]}, "run_times": {"this_property": ["Our DFT code, r²SCAN DFPT permittivity and Born charges with their ground state (3 atoms, 7×7×7 k-mesh, further k-points of its own for the field's response): 12 s on 4 vCPUs (AMD EPYC).", "Our DFT code, RPA@r²SCAN dielectric matrix at one q-point with its ground state (3 atoms, 2×2×2 k-mesh, 472 empty bands, 150 eV screening cutoff): 4 s on 4 vCPUs (AMD EPYC).", "Our DFT code, DD-RSH-CAM single point (3 atoms, 7×7×7 k-mesh): 18 s on 16 vCPUs (AMD EPYC).", "Our DFT code, DD-RSH-CAM's screened stand-in single point with band energies (3 atoms, 7×7×7 k-mesh, bands at 3 k-points): 45 s on 16 vCPUs (AMD EPYC).", "Our DFT code, r²SCAN single point (3 atoms, 6×6×6 k-mesh): 4 s on 4 vCPUs (AMD EPYC).", "Our DFT code, HSE06 single point with band energies (3 atoms, 7×7×7 k-mesh, bands at 3 k-points): 24 s on 16 vCPUs (AMD EPYC).", "Our DFT code, r²SCAN single point with band energies (3 atoms, 7×7×7 k-mesh, bands at 4 k-points): 6 s on 4 vCPUs (AMD EPYC).", "Our DFT code, r²SCAN DFPT Γ-point phonons, permittivity and Born charges with their ground state (3 atoms, 7×7×7 k-mesh, further k-points of its own for the field's response): 13 s on 4 vCPUs (AMD EPYC).", "pydefect, finite-size charge corrections, 8 runs: 2 to 3 s each on 4 vCPUs (Intel Xeon), summing to 17 s.", "Its runs, timed or not, include those on the perfect crystal, and the semilocal search for the defect's structures."]}}